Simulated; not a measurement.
{"formula": "RbHoCdBr6", "space_group": "P-31c", "property": "relaxed structure and formation energy", "method": {"name": "r²SCAN+rVV10", "program": "our DFT code"}, "notes": ["A learned potential took the relaxation's first steps, and DFT finished it. No distortion of lower symmetry was looked for, except any that an order of spins or orbitals brings, so the crystal may be unstable against one.", "The hull is built from a list of measured and predicted phases of these elements, in the same method. Most of those were relaxed by a learned potential and then loosely by DFT, which in a few left the potential's cell as it was.", "Our list of phases has no other structure of this formula, so none was compared.", "Ho is calculated as trivalent, with its 4f electrons held in the core, so their moment and levels are left out. Its PAW file is pslibrary's, regenerated with an added f projector that was set by agreement with VASP.", "Holding 4f in the core leaves false steps in formation energy from one lanthanide to the next. The energy above the hull mostly cancels these steps. A frozen 4f shell overstates the lanthanides' contraction. In our r²SCAN tests against measured cells, insulators' volumes were typically 2% too large with Pr or Nd and 1 to 2% too small with Dy to Tm, against 0.5% too large with Y, La or Lu.", "The gap in r²SCAN+rVV10 is usually too narrow, but the 4f levels that are left out, above all Pr's and Tb's, can really lie inside a wide gap, and make the real one narrower still."], "values": {"formation_energy_eV_per_atom": -1.735, "energy_above_hull_meV_per_atom": 28, "band_gap_eV": 4.01, "gap_is_direct": true, "least_direct_gap_eV": 4.01, "density_g_per_cm3": 4.31, "volume_Å3_per_atom": 36.06, "magnetic_order_without_4f_moments": "none", "dimensions_of_bonding": 3, "is_polar": false, "nearest_neighbours_Å": {"Cd–Br": 2.78, "Ho–Br": 2.78, "Rb–Br": 3.36}, "neighbours": {"Rb": "6 Br at 3.36 Å [RbBr₆ octahedron]", "Ho": "6 Br at 2.78 Å [HoBr₆ octahedron, angles 83 to 99°]", "Cd": "6 Br at 2.78 Å [CdBr₆ octahedron, angles 83 to 99°]", "Br": "1 Cd at 2.78 Å, 1 Ho at 2.78 Å and 1 Rb at 3.36 Å"}, "lowest_mixture_of_other_formulas": [{"formula": "Rb2HoBr5", "space_group": "Pnma", "share_of_atoms": 0.444, "formation_energy_eV_per_atom": -2.116, "structure_is_by_analogy": true}, {"formula": "CdBr2", "space_group": "P6_3mc", "share_of_atoms": 0.333, "formation_energy_eV_per_atom": -1.048, "structure_is_from": "the Materials Project"}, {"formula": "HoBr3", "space_group": "C2/m", "share_of_atoms": 0.222, "formation_energy_eV_per_atom": -2.129, "structure_is_by_analogy": true}], "energy_above_that_mixture_meV_per_atom": 28}, "structure": {"cell": {"a": 7.188, "c": 14.509}, "sites": [["Rb", "2b", 0, 0, 0], ["Ho", "2c", "1/3", "2/3", 0.25], ["Cd", "2d", "2/3", "1/3", 0.25], ["Br", "12i", -0.0002, 0.3754, 0.1385]], "relaxed_in": "r²SCAN+rVV10", "before_relaxation": {"source": "a calculated one from the Alexandria database", "space_group": "P-31c", "cell": {"a": 7.306, "c": 15.27}, "sites": [["Rb", "2b", 0, 0, 0], ["Ho", "2c", "1/3", "2/3", 0.25], ["Cd", "2d", "2/3", "1/3", 0.25], ["Br", "12i", 0.0019, 0.3768, 0.1433]]}}, "notes_on_the_results": {"notes": ["Through its 6 Br, Ho shares edges with 3 Cd. Through its 6 Br, Cd shares edges with 3 Ho. That count leaves out Rb.", "The formation energy is relative to bcc Rb, hcp Ho (taken without spin, though weak 5d moments would lower that metal by about 20 meV per atom in r²SCAN with 4f frozen), hcp Cd and solid Br₂.", "No moments survive from a start with parallel spins.", "The band gap is direct, at Γ."], "on_the_method": {"known_error": "On compounds with a large volume per atom in our tests, it missed measured formation enthalpies by 0.06 eV per atom and volumes by 1.7% on average. Its competing phases and elements may have used any of our builds. Put on one zero, their energies agreed within 0.13 meV per atom in nine of ten, but about one magnetic run in fifty ended in another state."}}, "run_times": {"relaxation_and_ground_state": ["The learned potential PET-OMat, first guess at the structure, which DFT may not use (18 atoms): 7 s on 4 vCPUs (AMD EPYC).", "Our DFT code, r²SCAN+rVV10 single point (18 atoms, 32 k-points, spin-polarised): 13 s on 16 vCPUs (Intel Xeon).", "Our DFT code, r²SCAN+rVV10 relaxation, 2 runs (18 atoms): 6 s (75 k-points, 2 steps) and 20 s (32 k-points, 8 steps) on 16 vCPUs.", "Our DFT code, r²SCAN+rVV10 single point with band energies, 2 runs (18 atoms, 32 k-points): 12 s (bands at 15 k-points) and 15 s (bands at 28 k-points) on 16 vCPUs (Intel Xeon).", "Together these used 18 vCPU-minutes."]}}